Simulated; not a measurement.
{"formula": "Ti3Zn", "space_group": "Pm-3m", "property": "relaxed structure and formation energy", "method": {"name": "r²SCAN", "program": "dft", "known_error": "On alloys and other crystals with few anions or none in our tests, it missed measured formation enthalpies by 0.05 eV per atom and volumes by 1.5% on average. Its competing phases and elements may have used any of our builds. Put on one zero, their energies agreed within 0.13 meV per atom in nine of ten, but about one magnetic run in fifty ended in another state."}, "notes": ["A learned potential took the relaxation's first steps, and DFT finished it. No distortion of lower symmetry was looked for, except any that an order of spins or orbitals brings, so the crystal may be unstable against one.", "The hull is built from a list of measured and predicted phases of these elements, in the same method. Most of those were relaxed by a learned potential and then loosely by DFT, which in a few left the potential's cell as it was.", "In our tests the cohesive energies of 22 transition metals missed by 0.4 eV per atom on average, and a compound carries its elements' errors in proportion.", "The states at the Fermi level are averaged over about 0.1 eV.", "The formation energy is relative to ω-Ti (lower in r²SCAN than its usual form) and hcp Zn.", "The relaxed crystal is itself among the listed phases, one from the Materials Project.", "r²SCAN can give a metal moments that are too large, or that the real one lacks, and can choose the wrong order."], "caution": "Some of these results are doubtful; see the notes after them.", "structure": {"cell": {"a": 4.011}, "sites": [["Ti", "3c", 0, 0.5, 0.5], ["Zn", "1a", 0, 0, 0]], "relaxed_in": "r²SCAN", "before_relaxation": {"source": "a calculated one from the Materials Project", "space_group": "Pm-3m", "cell": {"a": 4.004}, "sites": [["Ti", "3c", 0, 0.5, 0.5], ["Zn", "1a", 0, 0, 0]]}}, "values": {"formation_energy_eV_per_atom": -0.113, "energy_above_hull_meV_per_atom": 22, "cohesive_energy_eV_per_atom": 3.99, "band_gap_eV": 0.0, "states_at_fermi_level_per_eV_per_atom": 0.91, "unenhanced_sommerfeld_coefficient_mJ_per_K2_per_mol_of_atoms": 2.16, "density_g_per_cm3": 5.38, "volume_Å3_per_atom": 16.13, "magnetic_order": "antiferromagnetic", "kind_of_order_is_decided_in_this_method": true, "net_moment_μB_per_formula_unit": 0.0, "dimensions_of_bonding": 3, "is_polar": false, "nearest_neighbours_Å": {"Ti–Ti": 2.84, "Ti–Zn": 2.84}, "neighbours": {"Ti": "8 Ti at 2.84 Å and 4 Zn at 2.84 Å [cuboctahedron]", "Zn": "12 Ti at 2.84 Å [cuboctahedron]"}, "lowest_mixture_of_other_formulas": [{"formula": "Ti2Zn", "space_group": "I4/mmm", "share_of_atoms": 0.75, "formation_energy_eV_per_atom": -0.18, "structure_is_from": "the Materials Project"}, {"formula": "Ti", "share_of_atoms": 0.25}], "energy_above_that_mixture_meV_per_atom": 22}, "notes_on_the_results": {"notes": ["Another structure of this formula, one built by analogy with a form of Ti₃Hg, in space group Pm-3n, lies 12 meV per atom below the crystal. That structure has a formation energy of −0.125 eV per atom and 16.0 Å³ per atom, and is listed with 8 atoms in its primitive cell. On its own mesh of k-points, that structure's gap is zero in r²SCAN.", "In its magnetic order, a distortion strains the crystal by up to 0.4%, which is averaged out in the structure that is given."]}, "run_times": {"relaxation_and_ground_state": ["The learned potential PET-MAD, first guess at the structure, which DFT may not use (4 atoms): 13 s on 4 vCPUs (Intel Xeon).", "r²SCAN single point, 11 runs: from 2 s (4 atoms, 686 k-points, light settings) to 23 s (8 atoms, 1,728 k-points, spin-polarised) on 4 vCPUs, summing to 90 s.", "r²SCAN relaxation, 6 runs: from 6 s (4 atoms, 9×9×9 k-mesh, spin-polarised, 4 steps) to 30 s (8 atoms, 294 k-points, spin-polarised, 5 steps) on 4 vCPUs, summing to 91 s.", "r²SCAN single point with band energies (8 atoms, 1,728 k-points, bands at 160 k-points, spin-polarised): 34 s on 4 vCPUs (AMD EPYC 9R45).", "Together these used 15 vCPU-minutes."]}}